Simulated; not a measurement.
{"formula": "MgPt6Sb", "space_group": "P4/mmm", "property": "plasma frequency and Fermi velocity", "method": {"name": "r²SCAN", "program": "The DFT code and BoltzTraP2 26.3.1", "known_error": "In our tests on 28 metals, its plasma frequencies missed the measured ones by 13% in the median and were mostly too high, most of all in the magnets Fe and FeSn, at 1.7 and 2.6 times the measured."}, "notes": ["BoltzTraP2 interpolated the bands from 2556 irreducible k-points. The sums over the Fermi surface are at 300 K, without spin–orbit coupling. The plasma frequency is Drude's, unscreened. All electrons are taken to have one mean free path λ, which isn't calculated. Correlations that make electrons heavier are left out."], "values": {"plasma_frequency_eV": 3.31, "rms_fermi_velocity_1e5_m_per_s": 3.62, "resistivity_times_mean_free_path_1e-16_ohm_m2": 18.2, "lowest_plasma_frequency_eV": 3.24, "highest_plasma_frequency_eV": 3.35, "resistivity_times_mean_free_path_along_best_axis_1e-16_ohm_m2": 17.7, "resistivity_times_mean_free_path_along_worst_axis_1e-16_ohm_m2": 19.0}, "structure": {"cell": {"a": 3.974, "c": 8.018}, "sites": [["Mg", "1a", 0, 0, 0], ["Pt", "1c", 0.5, 0.5, 0], ["Pt", "1d", 0.5, 0.5, 0.5], ["Pt", "4i", 0, 0.5, 0.2426], ["Sb", "1b", 0, 0, 0.5]], "relaxed_in": "r²SCAN", "starting_structure": "a calculated one from the Alexandria database"}, "ground_state": {"method": "r²SCAN", "program": "dft", "energy_above_hull_meV_per_atom": 28, "magnetic_order": "none"}, "notes_on_the_results": {"notes": ["The plasma frequency is 3.35 eV in the ab plane and 3.24 along c, with a root mean square of 3.31. On their own k-mesh, these sums have 0.51 states per eV and atom at the Fermi level.", "The resistivity times λ is 17.7 × 10⁻¹⁶ Ω m² in the ab plane and 19.0 along c, with a harmonic mean of 18.2."]}, "run_times": {"this_property": ["r²SCAN single point with band energies, 2 runs (8 atoms, 384 k-points): 19 s (bands at 72 k-points) and 25 s (bands at 164 k-points) on 4 vCPUs (Intel Xeon).", "r²SCAN single point with band energies, 8 runs (8 atoms, 384 k-points): from 11 s (bands at 400 k-points) to 24 s (bands at 320 k-points) on 16 vCPUs, summing to 2.2 min.", "BoltzTraP2, band interpolation and Boltzmann transport, 5 runs (8 atoms, 6 bands): from 4 s (72 irreducible k-points) to 49 s (2,556 irreducible k-points) on 4 vCPUs (Intel Xeon), summing to 73 s.", "Together these used 42 vCPU-minutes."]}}